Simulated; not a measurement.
{"formula": "VRh6Ga5", "space_group": "Cmmm", "property": "plasma frequency and Fermi velocity", "method": {"name": "r²SCAN", "program": "The DFT code and BoltzTraP2 26.3.1", "known_error": "In our tests on 28 metals, its plasma frequencies missed the measured ones by 13% in the median and were mostly too high, most of all in the magnets Fe and FeSn, at 1.7 and 2.6 times the measured."}, "notes": ["BoltzTraP2 interpolated the bands from 3707 irreducible k-points. The sums over the Fermi surface are at 300 K, without spin–orbit coupling. The plasma frequency is Drude's, unscreened. All electrons are taken to have one mean free path λ, which isn't calculated. Correlations that make electrons heavier are left out.", "These are the figures of the magnetic order that is given, and can change much with that order.", "The remaining notes are on the crystal's structure and ground state.", "r²SCAN can give a metal moments that are too large, or that the real one lacks, and can choose the wrong order."], "structure": {"cell": {"a": 4.242, "b": 12.75, "c": 6.044}, "sites": [["V", "2a", 0, 0, 0], ["Rh", "4l", 0, 0.5, 0.2582], ["Rh", "8n", 0, 0.1694, 0.2515], ["Ga", "2d", 0, 0, 0.5], ["Ga", "4i", 0, 0.339, 0], ["Ga", "4j", 0, 0.3342, 0.5]], "relaxed_in": "r²SCAN", "starting_structure": "a calculated one from the Alexandria database"}, "values": {"plasma_frequency_eV": 3.33, "rms_fermi_velocity_1e5_m_per_s": 4.38, "resistivity_times_mean_free_path_1e-16_ohm_m2": 21.4, "lowest_plasma_frequency_eV": 2.81, "highest_plasma_frequency_eV": 3.73, "resistivity_times_mean_free_path_along_best_axis_1e-16_ohm_m2": 18.4, "resistivity_times_mean_free_path_along_worst_axis_1e-16_ohm_m2": 24.2}, "ground_state": {"method": "r²SCAN", "program": "dft", "energy_above_hull_meV_per_atom": 3, "magnetic_order": "antiferromagnetic"}, "notes_on_the_results": {"notes": ["The plasma frequency is 3.73 eV along a, 3.38 along b and 2.81 along c, with a root mean square of 3.33. On their own k-mesh, these sums have 0.30 states per eV and atom at the Fermi level.", "The resistivity times λ is 18.4 × 10⁻¹⁶ Ω m² along a, 22.4 along b and 24.2 along c, with a harmonic mean of 21.4."]}, "run_times": {"this_property": ["r²SCAN single point with band energies, 29 runs (24 atoms, 280 k-points, spin-polarised): from 52 s (bands at 74 k-points) to 3.6 min (bands at 309 k-points) on 16 vCPUs (AMD EPYC), summing to 67 min.", "BoltzTraP2, band interpolation and Boltzmann transport, 4 runs (24 atoms): from 6 s (22 bands, 74 irreducible k-points) to 15 s (26 bands, 1,328 irreducible k-points) on 4 vCPUs (AMD EPYC), summing to 35 s.", "BoltzTraP2, band interpolation and Boltzmann transport (24 atoms, 26 bands, 3,707 irreducible k-points): 41 s on 32 vCPUs (Intel Xeon).", "Together these used 18 vCPU-hours."]}}